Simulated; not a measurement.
{"series": "Splitting the dimer of MH2(NEtMe), in the gas", "what_changes": "the central atom, M", "about": "These values are gathered from the members' own records, and the series may have further members that aren't given here. A pair of members is compared in the methods that have both. The methods disagree on it if two put it in opposite orders, each by more than any stated margin, and it's otherwise too close to tell if one is within that margin. Signs are counted likewise. A percentage is null where the mean size is within the margin. Agreement between methods doesn't show that they're right.", "quantities": [{"quantity": "the reaction's enthalpy at 298 K, in kJ/mol", "methods_and_checks": ["Single points, in Gaussian bases, on PBE0-D3(BJ) structures, with shared vibrational and spin–orbit terms. CCSD(T) is in a triple-zeta basis, with MP2's correction to quadruple zeta. A member may never have been made. The check that follows covers only the members that are marked as within it. On 20 measured enthalpies of splitting dimers (halides of Li, Na, K, Al, Ga, In, Sn and Fe, and Al2Me6), ωB97M-V is off by a mean of 5 kJ/mol (3.1%), and passes the marks that were set beforehand."], "members": [{"member": "BH2(NEtMe)", "note": "The dimer is bridged by 2 NEtMe.", "ωB97M-V": 83.3, "PBE0-D3(BJ)": 88.6, "r²SCAN-D4": 78.4, "ωB97M(2)": 84.3, "CCSD(T)": 84.8}, {"member": "AlH2(NEtMe)", "note": "The dimer is bridged by 2 NEtMe.", "ωB97M-V": 233.2, "PBE0-D3(BJ)": 234.4, "r²SCAN-D4": 231.5, "ωB97M(2)": 229.8, "CCSD(T)": 231.1}, {"member": "GaH2(NEtMe)", "note": "The dimer is bridged by 2 NEtMe.", "ωB97M-V": 191.0, "PBE0-D3(BJ)": 186.1, "r²SCAN-D4": 187.7, "ωB97M(2)": 193.9, "CCSD(T)": 197.4}, {"member": "InH2(NEtMe)", "note": "The dimer is bridged by 2 NEtMe.", "ωB97M-V": 202.8, "PBE0-D3(BJ)": 192.5, "r²SCAN-D4": 194.5, "ωB97M(2)": 206.0, "CCSD(T)": 207.8}], "agreement": {"margin": 4.0, "all methods": {"on_each_member's_sign": {"agree": 4, "disagree": 0}, "on_each_pair's_order": {"agree": 6, "disagree": 0}}, "PBE0-D3(BJ) against ωB97M-V": {"on_each_member's_sign": {"agree": 4, "disagree": 0}, "on_each_pair's_order": {"agree": 6, "disagree": 0}, "mean_difference": -2.18, "mean_absolute_difference_as_percent_of_the_mean_size": 3.1, "mean_absolute_difference_in_changes_between_members_as_percent_of_their_mean_size": 11.5}, "r²SCAN-D4 against ωB97M-V": {"on_each_member's_sign": {"agree": 4, "disagree": 0}, "on_each_pair's_order": {"agree": 6, "disagree": 0}, "mean_difference": -4.55, "mean_absolute_difference_as_percent_of_the_mean_size": 2.6, "mean_absolute_difference_in_changes_between_members_as_percent_of_their_mean_size": 4.6}, "ωB97M(2) against ωB97M-V": {"on_each_member's_sign": {"agree": 4, "disagree": 0}, "on_each_pair's_order": {"agree": 6, "disagree": 0}, "mean_difference": 0.925, "mean_absolute_difference_as_percent_of_the_mean_size": 1.5, "mean_absolute_difference_in_changes_between_members_as_percent_of_their_mean_size": 4.7}, "CCSD(T) against ωB97M-V": {"on_each_member's_sign": {"agree": 4, "disagree": 0}, "on_each_pair's_order": {"agree": 6, "disagree": 0}, "mean_difference": 2.7, "mean_absolute_difference_as_percent_of_the_mean_size": 2.1, "mean_absolute_difference_in_changes_between_members_as_percent_of_their_mean_size": 6.3}}}]}